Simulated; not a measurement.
{"formula": "MgFeO3", "space_group": "Pnma", "property": "magnetocrystalline anisotropy and orbital moments", "method": {"name": "r²SCAN with spin–orbit coupling, by second variation with a local stand-in for r²SCAN's exchange–correlation kernel in the spins' response", "program": "dft", "known_error": "On 20 ferromagnetic metals in our tests, given their measured structures and orders, it had the measured easy direction for 15 and the anisotropy constant within a factor of two for 10, but another order can reverse its sign."}, "notes": ["The finest k-mesh has 1,728 points, with 111 empty bands and a smearing of 0.1 eV.", "An element's sites are numbered as they come in the structure.", "The remaining notes are on the crystal's structure and ground state.", "r²SCAN+U can choose the wrong magnetic order, or give one to a crystal that really has none."], "caution": "The crystal's structure or ground state is in some doubt; see the notes after the results.", "values": {"anisotropy_constant_MJ_per_m3": null}, "structure": {"cell": {"a": 5.208, "b": 7.312, "c": 4.979}, "sites": [["Mg", "4c", 0.0653, 0.25, 0.4817], ["Fe", "4a", 0, 0, 0], ["O", "4c", 0.4463, 0.25, 0.6266], ["O", "8d", 0.1938, 0.5661, 0.6901]], "relaxed_in": "r²SCAN+U (U = 2.5 eV on Fe)", "starting_structure": "a calculated one from the Open Quantum Materials Database"}, "ground_state": {"method": "r²SCAN+U", "program": "dft", "energy_above_hull_meV_per_atom": 129, "magnetic_order": "ferromagnetic"}, "notes_on_the_results": {"notes": ["None of the figures below is given as a value, since it is an oxide or a halide that comes out as a metal, which is often false and then spoils the anisotropy.", "Spin–orbit coupling is added to the collinear state by second variation. In r²SCAN the spin moments within atomic spheres are Fe 3.24, O1 0.13, O2 0.15 μB. This calculation leaves out the U, so its moments and gap differ from the ground state's. The net spin moment gives μ₀M = 0.98 T.", "The easiest direction comes out as c. Spins along b cost 0.041 meV per magnetic atom more, and along a, the hardest, 0.046. The barrier between the first two is K = 0.140 MJ/m³, to within about 0.035 from the k-points and their smearing.", "Orbital moments within atomic spheres, in second variation, with the spins along c and then along b, and positive where parallel to the atom's spin: Fe 0.008 and 0.007; O1 0.003 and 0.000; O2 0.002 and 0.003 μB.", "The remaining notes are on the crystal's structure and ground state.", "Another structure of this formula, one from the Materials Project in space group P-1, lies 34 meV per atom below the crystal.", "The crystal comes out as a metal with its U, which suits insulators: a U favours moments, and an order of charges or orbitals that would open a gap can be missed."]}, "run_times": {"this_property": ["r²SCAN single point with force-theorem magnetic anisotropy, 2 runs (20 atoms, 216 k-points, spin-polarised): 1.7 min and 3.9 min (1,728-point k-mesh for the non-self-consistent bands) on 16 vCPUs (Intel Xeon).", "pymatgen, Ewald sums of magnetic dipoles: 1 s on 4 vCPUs (AMD EPYC).", "Together these used 89 vCPU-minutes."]}}